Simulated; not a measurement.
{"formula": "V5As4", "space_group": "I4/m", "property": "surface energy and work function", "of": {"face": "(1 0 0)", "termination": "As, with V at 0.83 Å beneath it as cut"}, "method": {"name": "r²SCAN on a slab", "program": "dft", "known_error": "In our r²SCAN tests on four faces of Fe and Ni, work functions were 0.25 to 1.0 eV too low, and Fe's mean surface energy matched measurement; other magnets' are untested."}, "notes": ["The slab was started in the crystal's magnetic order, and no other was tried at the face.", "The surface stress is rough: in our test on one face of a metal, it went from 0.8 to 1.9 N/m with the mesh and the thickness.", "The moments are sizes, for each element's outermost atoms, however deep those lie. Each is within a sphere whose radius is about 0.4 of its atom's shortest bond, so a change in that bond at the face changes the value by that alone.", "The cut isn't flat, but goes round some atoms.", "The cut breaks 13.3 V–As (2.47 to 2.48 Å) and 13.3 V–V (3.04 to 3.05 Å) bonds per nm², for the two new faces together.", "The slab is bare and stoichiometric. A learned potential (PET-OMat) chose its cut and starting positions, from which r²SCAN relaxed it. A reconstruction may have been missed, and no other thickness was tried."], "caution": "The crystal's structure or ground state is in some doubt; see the notes after the results.", "values": {"surface_energy_J_per_m2": 1.22, "work_function_eV": 4.38, "tensile_surface_stress_averaged_over_directions_N_per_m": -0.1, "outer_atoms_move_out_from_slab_middle_A": {"As": 0.06}, "moment_within_spheres_of_topmost_atoms_μB": {"V": 1.33}, "their_moment_within_spheres_in_the_crystal_μB": {"V": 0.46}}, "structure": {"cell": {"a": 9.282, "c": 3.242}, "sites": [["V", "2a", 0, 0, 0], ["V", "8h", 0.3078, 0.3763, 0], ["As", "8h", 0.0585, 0.2814, 0]], "relaxed_in": "r²SCAN", "starting_structure": "a calculated one from the Open Quantum Materials Database", "slab": {"atoms": 27, "thickness_A": 13.9, "surface_cell": {"a": 3.24, "b": 9.28, "gamma": 90.0}}}, "ground_state": {"method": "r²SCAN", "program": "dft", "energy_above_hull_meV_per_atom": 36, "magnetic_order": "antiferromagnetic", "kind_of_order_is_decided_in_this_method": false}, "notes_on_the_results": {"notes": ["The remaining notes are on the crystal's structure and ground state.", "The magnetic order is undecided, since the lowest states are too close to rank with confidence. DFT often gives a metal weak moments that the real one lacks, so this one's may not be real."]}, "run_times": {"this_property": ["The learned potential PET-OMat, first guess at the structure, which DFT may not use (9 atoms): 7 s on 4 vCPUs (AMD EPYC).", "The learned potential PET-OMat, screening and relaxations of candidate slabs, 3 runs (at most 96 atoms): from 36 s (1 face) to 3.4 min (14 faces) on 16 vCPUs, summing to 4.9 min.", "r²SCAN relaxation in a fixed cell, 3 runs (spin-polarised, cell with vacuum): from 3.9 min (18 atoms, 72 k-points, 5 steps) to 16 min (36 atoms, 36 k-points, 8 steps) on 16 vCPUs (Intel Xeon), summing to 27 min.", "r²SCAN single point, 6 runs (spin-polarised): from 2.3 min (9 atoms, 1,360 k-points) to 8.6 min (36 atoms, 68 k-points, cell with vacuum) on 16 vCPUs (Intel Xeon), summing to 24 min.", "Together these used 15 vCPU-hours.", "These runs were for 3 cuts of its faces together."]}}